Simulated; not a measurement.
{"material": "amorphous SiO₂/largely crystalline HfO₂ with an oxide layer of 75% Po and 25% Ta", "family": "dipole layers between amorphous silica and largely crystalline hafnia", "design": {"dopant": "Po", "codopant": "Ta", "share": 25}, "added_cations_1e14_per_cm2": {"Po": 5.44, "Ta": 1.81}, "method": "Learned potentials made this structure. NEP89 quenched the two films, and PET-MAD relaxed them, and then, with every mass set to 25 u, melted the middle of the stack at 5000 K, held it at 3200 K for 4.5 ps, cooled it to 1400 K in 9 ps and then to 100 K, and relaxed it. r²SCAN at 500 eV (PAW, Γ point, dipole correction) then relaxed it for up to 12 steps, towards 0.12 eV/Å. Atoms tagged 0 stayed where the potentials put them, and those tagged 2 moved as one body. The undoped stacks' and crystalline oxides' values were calculated beforehand in the DFT code, with the same PAW files. A threshold shift is the vacuum step of a blank, which is the same stack with a layer of HfO₂, less this stack's.", "check_against_measurements": "This method missed its check: for six elements, differences between mean shifts were 0.32 V off, where 0.25 was allowed and predicting no change gives 0.44. That supports a large change's direction, and not its size. The other quantities are unchecked. No measured shift was compared for Po.", "limits": "There is no silicon channel, gate metal or fixed charge, and the layer was put at the interface by hand. The potentials have no explicit long-range electrostatics. PET-MAD's energies favour large dipoles more than r²SCAN's do, so it probably exaggerates differences between layers. The slab's free faces can set its gap. The melt's height is fixed by an assumed volume for each oxide, which the added thickness mostly repeats.", "note": "This is one small glass. Its step scatters from glass to glass by 0.6 to 1.2 V, depending on the layer, so only the mean of many is a prediction. A state's shares are as the DFT code divides it among the atoms, and another division would give other shares.", "zero_of_the_shifts": "The blank only adds HfO₂ to HfO₂, which should shift nothing, yet its vacuum step lies 0.26 ± 0.05 V from that of the stack with no layer, for an unknown cause. So the zero of these shifts is unsure by about that much, and those from the blank were mostly more negative than the measured ones.", "threshold_shift_of_all_cells_V": {"mean": -0.857, "standard_error": 0.063, "cells": 126, "mean_from_the_stack_with_no_layer": -0.587}, "r2SCAN": {"vacuum_step_hafnia_less_silica_eV": -0.496, "slab_gap_eV": 2.319, "highest_filled_state_shares": {"Si": 0.0, "O": 0.95, "Hf": 0.05, "Po": 0.0, "Ta": 0.0}, "lowest_empty_state_shares": {"Si": 0.02, "O": 0.47, "Hf": 0.01, "Po": 0.49, "Ta": 0.01}, "threshold_shift_V": -0.877, "largest_force_left_eV_per_angstrom": 0.162, "dopants": {"Po": {"effective_coordination_number": 3.99, "oxygen_bond_angstrom": 2.117, "share_of_its_oxygens_on_Si": 0.32, "share_of_its_oxygens_on_Hf": 0.37}, "Ta": {"effective_coordination_number": 5.65, "oxygen_bond_angstrom": 1.977, "share_of_its_oxygens_on_Si": 0.1, "share_of_its_oxygens_on_Hf": 0.6}}, "Si_O_Si_bridges": 43, "oxygens_on_one_Si": 10, "O_O_bonds": 0}, "structure_from_the_learned_potentials": {"cell_angstrom": [10.5, 10.5, 30.0], "elements": "Si Si Si O Si O Si O O O O Si Si Si Si O O Si O Si Si O O Si O Si O O Si O O Si O Si O Si Si O Si Si Si O O O O O O O O Si O O O O Si O O O O O O O O O O O O O O O O O O Hf Hf O O O O O O O O O Hf O O O O O O O O Hf O O O Hf O Hf O O Hf O Hf Hf Hf O O O Hf O O Hf Hf O O Hf O O Hf Hf O O O Hf Hf O O Hf Hf O Hf O O O O Hf Hf O O Hf O O Po O Po O O Ta O O Po O O Po O O Po O Po O O O Ta O O O O", "tags": "1011110001110111010111011010011010000100011100000101010010010000010101112111121121112221222121112212112211222222221122221121211112112121121212211111111111111111111111111", "positions_angstrom": [[2.899, 7.66, 11.147], [4.583, 10.281, 6.417], [4.268, 3.958, 12.801], [8.941, 2.584, 12.391], [7.956, 8.344, 14.771], [8.468, 4.068, 10.35], [7.96, 3.932, 8.802], [3.571, 0.845, 5.659], [2.392, 4.998, 7.921], [0.711, 3.4, 14.525], [5.755, 6.808, 9.96], [8.265, 6.785, 12.306], [2.43, 1.911, 6.176], [3.43, 10.394, 11.019], [5.306, 1.945, 10.733], [2.702, 0.984, 10.082], [4.439, 0.126, 8.02], [1.123, 4.499, 13.369], [9.932, 1.533, 7.675], [9.208, 4.079, 11.798], [8.347, 1.349, 11.515], [6.34, 8.574, 14.615], [4.771, 2.489, 9.197], [5.396, 6.504, 11.499], [6.857, 1.906, 11.148], [3.667, 1.329, 8.821], [3.014, 6.418, 10.11], [2.744, 3.464, 5.747], [8.448, 7.494, 6.973], [6.672, 6.959, 12.323], [7.454, 2.006, 20.036], [3.612, 7.319, 6.704], [1.58, 7.9, 12.047], [7.721, 10.218, 6.235], [0.664, 5.128, 6.055], [2.115, 6.365, 8.752], [6.062, 6.389, 8.442], [6.319, 6.848, 17.685], [2.249, 4.91, 6.296], [8.604, 1.15, 8.529], [9.87, 1.815, 6.071], [4.442, 2.571, 11.954], [10.38, 8.993, 10.314], [8.691, 7.95, 13.338], [9.361, 3.34, 5.734], [0.924, 1.578, 5.606], [7.606, 2.42, 8.344], [9.434, 7.773, 8.251], [8.337, 8.736, 5.933], [9.973, 7.536, 9.74], [4.711, 6.505, 7.582], [8.72, 0.022, 12.358], [7.852, 10.403, 7.848], [6.432, 4.734, 16.369], [9.651, 4.77, 6.477], [9.295, 4.494, 8.05], [0.65, 6.468, 9.448], [6.132, 10.405, 5.89], [3.072, 6.178, 5.647], [5.002, 0.324, 10.811], [4.128, 8.732, 6.117], [7.008, 7.414, 7.667], [8.808, 6.131, 6.143], [6.715, 4.896, 8.432], [2.352, 7.602, 7.713], [1.784, 10.207, 18.655], [8.712, 0.802, 5.492], [5.023, 4.974, 11.778], [2.51, 1.845, 7.803], [9.05, 1.071, 10.07], [7.95, 4.947, 18.748], [0.316, 4.25, 11.957], [8.741, 1.643, 24.435], [2.842, 6.623, 20.422], [5.635, 8.621, 18.963], [9.773, 10.306, 18.605], [2.113, 8.552, 20.499], [8.71, 3.394, 22.48], [1.48, 8.672, 16.422], [8.76, 3.946, 15.933], [1.056, 8.629, 24.508], [1.611, 6.858, 18.669], [3.664, 9.171, 14.818], [0.351, 9.17, 14.021], [4.865, 5.131, 22.965], [8.744, 8.635, 24.444], [8.708, 10.382, 22.488], [1.769, 3.343, 17.205], [5.985, 3.384, 22.668], [3.495, 1.636, 24.447], [8.713, 6.893, 22.479], [4.458, 5.084, 20.923], [0.74, 6.887, 22.679], [3.578, 3.274, 20.377], [4.405, 6.979, 19.427], [9.955, 5.14, 20.839], [3.496, 8.626, 24.435], [7.454, 6.884, 24.061], [2.998, 10.393, 12.546], [10.121, 5.139, 22.966], [4.687, 1.517, 20.8], [10.049, 1.444, 16.46], [7.449, 3.389, 24.061], [3.461, 6.865, 22.487], [8.69, 6.685, 20.354], [3.222, 10.334, 20.366], [10.121, 8.634, 22.978], [3.455, 10.388, 22.49], [3.456, 3.375, 22.481], [3.494, 5.122, 24.441], [10.121, 1.637, 22.973], [1.054, 1.637, 24.503], [1.051, 5.137, 24.499], [7.452, 10.386, 24.069], [5.944, 5.446, 19.433], [9.958, 8.302, 20.743], [0.733, 3.387, 22.682], [2.205, 10.382, 24.078], [6.305, 8.632, 24.492], [0.734, 10.384, 22.695], [8.693, 3.534, 20.303], [8.438, 0.282, 17.171], [6.3, 5.135, 24.49], [4.069, 5.254, 17.63], [8.741, 5.143, 24.432], [0.442, 8.544, 19.036], [5.964, 1.516, 18.999], [4.807, 9.082, 20.776], [5.374, 1.039, 15.064], [2.204, 6.878, 24.072], [8.619, 5.789, 17.067], [2.545, 6.132, 15.961], [4.864, 1.636, 22.971], [7.222, 4.996, 20.938], [6.302, 1.642, 24.494], [10.043, 1.859, 20.834], [7.024, 1.893, 17.104], [4.872, 8.63, 22.968], [0.414, 1.472, 19.162], [5.98, 10.386, 22.684], [9.902, 3.037, 18.51], [2.205, 3.383, 24.07], [5.986, 6.881, 22.67], [2.32, 4.695, 19.565], [3.058, 9.944, 16.792], [4.194, 7.431, 12.122], [0.349, 9.902, 12.129], [2.711, 4.368, 13.004], [4.412, 0.04, 18.68], [0.015, 3.246, 16.314], [0.653, 5.952, 13.917], [8.525, 5.228, 12.72], [1.761, 7.654, 14.464], [8.91, 6.944, 10.824], [6.879, 7.392, 19.984], [5.119, 10.066, 13.744], [9.401, 7.236, 18.417], [8.472, 9.639, 15.602], [4.952, 6.396, 16.203], [4.992, 3.929, 14.243], [6.719, 3.038, 15.303], [4.334, 8.406, 17.253], [2.215, 1.76, 20.102], [0.131, 5.249, 16.953], [2.041, 5.25, 17.607], [5.141, 3.39, 19.046], [3.181, 8.984, 10.275], [8.176, 7.014, 15.624], [6.951, 10.114, 18.402]]}, "structure_after_r2SCAN": {"cell_angstrom": [10.5, 10.5, 30.0], "elements": "Si Si Si O Si O Si O O O O Si Si Si Si O O Si O Si Si O O Si O Si O O Si O O Si O Si O Si Si O Si Si Si O O O O O O O O Si O O O O Si O O O O O O O O O O O O O O O O O O Hf Hf O O O O O O O O O Hf O O O O O O O O Hf O O O Hf O Hf O O Hf O Hf Hf Hf O O O Hf O O Hf Hf O O Hf O O Hf Hf O O O Hf Hf O O Hf Hf O Hf O O O O Hf Hf O O Hf O O Po O Po O O Ta O O Po O O Po O O Po O Po O O O Ta O O O O", "tags": "1011110001110111010111011010011010000100011100000101010010010000010101112111121121112221222121112212112211222222221122221121211112112121121212211111111111111111111111111", "positions_angstrom": [[2.951, 7.591, 11.152], [4.583, 10.281, 6.417], [4.402, 3.906, 12.787], [8.982, 2.459, 12.374], [8.129, 7.988, 14.688], [8.507, 3.968, 10.337], [7.96, 3.932, 8.802], [3.571, 0.845, 5.659], [2.392, 4.998, 7.921], [0.96, 3.13, 14.37], [5.79, 6.834, 9.954], [8.337, 6.61, 12.214], [2.43, 1.911, 6.176], [3.377, 10.363, 11.029], [5.326, 1.882, 10.732], [2.695, 0.963, 10.07], [4.439, 0.126, 8.02], [1.25, 4.327, 13.295], [9.932, 1.533, 7.675], [9.299, 3.928, 11.756], [8.368, 1.214, 11.513], [6.539, 8.338, 14.546], [4.771, 2.489, 9.197], [5.46, 6.419, 11.465], [6.879, 1.791, 11.138], [3.667, 1.329, 8.821], [3.044, 6.381, 10.084], [2.744, 3.464, 5.747], [8.448, 7.494, 6.973], [6.747, 6.8, 12.316], [7.896, 1.546, 19.812], [3.612, 7.319, 6.704], [1.66, 7.727, 12.103], [7.721, 10.218, 6.235], [0.664, 5.128, 6.055], [2.115, 6.365, 8.752], [6.062, 6.389, 8.442], [6.659, 6.401, 17.492], [2.249, 4.91, 6.296], [8.604, 1.15, 8.529], [9.87, 1.815, 6.071], [4.502, 2.497, 11.978], [10.388, 8.858, 10.46], [8.86, 7.786, 13.201], [9.361, 3.34, 5.734], [0.924, 1.578, 5.606], [7.606, 2.42, 8.344], [9.434, 7.773, 8.251], [8.337, 8.736, 5.933], [9.971, 7.48, 9.729], [4.711, 6.505, 7.582], [8.676, -0.086, 12.402], [7.852, 10.403, 7.848], [6.701, 4.273, 16.352], [9.651, 4.77, 6.477], [9.295, 4.494, 8.05], [0.658, 6.433, 9.439], [6.132, 10.405, 5.89], [3.072, 6.178, 5.647], [4.961, 0.27, 10.823], [4.128, 8.732, 6.117], [7.008, 7.414, 7.667], [8.808, 6.131, 6.143], [6.715, 4.896, 8.432], [2.352, 7.602, 7.713], [2.2, 9.801, 18.557], [8.712, 0.802, 5.492], [5.089, 4.884, 11.668], [2.51, 1.845, 7.803], [9.059, 0.976, 10.058], [8.382, 4.506, 18.538], [0.413, 4.082, 11.892], [9.195, 1.166, 24.256], [3.268, 6.144, 20.258], [6.032, 8.143, 18.764], [10.232, 9.908, 18.382], [2.564, 8.073, 20.285], [9.165, 2.917, 22.302], [1.777, 8.276, 16.487], [9.011, 3.562, 15.715], [1.51, 8.152, 24.33], [1.953, 6.338, 18.541], [3.843, 8.793, 14.672], [0.518, 8.848, 14.182], [5.32, 4.655, 22.786], [9.199, 8.159, 24.266], [9.162, 9.906, 22.31], [2.057, 2.855, 17.01], [6.439, 2.908, 22.49], [3.949, 1.159, 24.268], [9.168, 6.417, 22.3], [4.897, 4.623, 20.738], [1.195, 6.411, 22.501], [4.018, 2.817, 20.217], [4.796, 6.487, 19.21], [10.382, 4.681, 20.622], [3.951, 8.15, 24.256], [7.909, 6.408, 23.882], [2.892, 10.312, 12.534], [10.575, 4.663, 22.787], [5.141, 1.054, 20.616], [10.216, 1.047, 16.018], [7.904, 2.912, 23.882], [3.916, 6.388, 22.308], [9.121, 6.248, 20.196], [3.644, 9.868, 20.235], [10.575, 8.158, 22.799], [3.91, 9.912, 22.311], [3.91, 2.899, 22.302], [3.949, 4.646, 24.262], [10.576, 1.16, 22.794], [1.508, 1.161, 24.324], [1.506, 4.661, 24.32], [7.907, 9.91, 23.89], [6.369, 4.985, 19.254], [10.398, 7.844, 20.532], [1.187, 2.91, 22.504], [2.66, 9.906, 23.9], [6.76, 8.156, 24.314], [1.188, 9.908, 22.516], [9.104, 3.086, 20.135], [8.817, -0.113, 17.066], [6.754, 4.659, 24.312], [4.356, 4.74, 17.392], [9.196, 4.667, 24.253], [0.884, 8.1, 18.825], [6.353, 1.063, 18.861], [5.236, 8.607, 20.569], [5.536, 0.669, 14.917], [2.659, 6.402, 23.893], [8.95, 5.472, 16.912], [2.807, 5.736, 15.823], [5.318, 1.16, 22.792], [7.655, 4.531, 20.744], [6.756, 1.165, 24.315], [10.478, 1.429, 20.657], [7.357, 1.473, 16.903], [5.327, 8.154, 22.79], [0.862, 1.041, 19.029], [6.434, 9.909, 22.506], [10.232, 2.468, 18.248], [2.659, 2.906, 23.891], [6.441, 6.405, 22.491], [2.744, 4.193, 19.377], [3.432, 9.543, 16.727], [4.272, 7.35, 12.1], [0.358, 9.628, 12.324], [2.847, 4.367, 12.959], [4.785, -0.397, 18.497], [0.289, 2.802, 16.144], [0.718, 5.727, 13.922], [8.636, 5.087, 12.675], [1.943, 7.325, 14.492], [8.87, 6.784, 10.701], [7.303, 6.924, 19.777], [5.284, 9.709, 13.64], [9.768, 6.863, 18.181], [8.745, 9.154, 15.602], [5.275, 5.863, 16.02], [5.226, 3.912, 14.173], [7.099, 2.688, 15.239], [4.652, 7.975, 17.088], [2.664, 1.313, 19.973], [0.417, 4.787, 16.814], [2.355, 4.773, 17.448], [5.558, 2.945, 18.859], [3.166, 8.935, 10.295], [8.291, 6.545, 15.362], [7.325, 9.689, 18.257]]}, "run_times": ["melt and quench of 2 cells with the learned potential PET-MAD, 64 runs (169 atoms): 2,143 to 4,948 s each on 4 vCPUs (AMD EPYC, Intel Xeon).", "r²SCAN relaxation, 128 runs (169 atoms): 543 to 2,041 s each on 16 vCPUs (AMD EPYC, Intel Xeon).", "HSE06 single point, 4 runs (169 atoms): 779 to 1,603 s each on 16 vCPUs (AMD EPYC)."]}